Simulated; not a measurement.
{"formula": "BaYAgO3", "space_group": "P2_1/m", "property": "surface energy and band edges", "of": {"face": "(0 1 1)", "termination": "Ba, with O at 0.27 Å and AgO at 1.04 Å beneath it as cut"}, "method": {"name": "r²SCAN on a slab, with HSE06 for the band edges that are marked so", "program": "dft", "known_error": "In our tests on ten faces, ionisation energies were on average 0.4 eV off in HSE06 and 0.8 in r²SCAN, and up to 1.1 and 1.7 too low (MgO), and seven faces' affinities 0.3 and 0.4 eV off on average, and up to 0.9 and 1.2; the surface energy is untested."}, "notes": ["The band edges are the crystal's own, and leave out the face's states in the gap.", "The cut isn't flat, but goes round some atoms.", "The slab is bare and stoichiometric. A learned potential (PET-OMat) chose its cut and starting positions, from which r²SCAN relaxed it, with its middle held. A reconstruction may have been missed.", "The remaining notes are on the crystal's structure and ground state.", "r²SCAN puts Cu's and Ag's filled d levels too high, so such a compound's gap is typically 0.8 to 1.5 eV too narrow, and can close."], "caution": "Some of these results are doubtful; see the notes after them.", "structure": {"cell": {"a": 6.893, "b": 3.608, "c": 9.23, "beta": 104.18}, "sites": [["Ag", "2e", 0.1848, 0.25, 0.0023], ["Ba", "2e", 0.4601, 0.25, 0.6918], ["Y", "2e", 0.0376, 0.25, 0.3439], ["O", "2e", 0.131, 0.25, 0.7741], ["O", "2e", 0.2825, 0.25, 0.2306], ["O", "2e", 0.8083, 0.25, 0.4976]], "relaxed_in": "r²SCAN", "starting_structure": "a calculated one from the Alexandria database", "slab": {"atoms": 72, "thickness_A": 20.1, "surface_cell": {"a": 6.89, "b": 9.91, "gamma": 103.2}}}, "values": {"surface_energy_J_per_m2": 0.64, "ionisation_energy_eV": 3.48, "electron_affinity_eV": 0.79, "ionisation_energy_hse06_eV": 3.97, "electron_affinity_hse06_eV": 0.49, "gap_at_face_eV": 2.57, "filled_surface_states_above_valence_top_eV": 0.12, "tensile_surface_stress_averaged_over_directions_N_per_m": 0.6, "outer_atoms_move_out_from_slab_middle_A": {"Ba": 0.14}}, "ground_state": {"method": "r²SCAN", "program": "dft", "energy_above_hull_meV_per_atom": 62, "magnetic_order": "none"}, "notes_on_the_results": {"notes": ["The surface stress isn't converged with thickness: a thinner slab gives 0.2 N/m.", "The cut breaks 9.0 Ba–O (2.51 to 3.33 Å) and 6.0 Y–O (2.27 to 2.40 Å) bonds per nm², besides 1.5 Ag–Ag (3.11 Å) contacts, for the two new faces together."]}, "run_times": {"this_property": ["The learned potential PET-OMat, first guess at the structure, which DFT may not use (12 atoms): 11 s on 4 vCPUs (AMD EPYC).", "The learned potential PET-OMat, screening and relaxations of candidate slabs, 3 runs (at most 128 atoms): from 37 s (1 face) to 4.8 min (13 faces) on 16 vCPUs, summing to 6.2 min.", "r²SCAN relaxation in a fixed cell, 6 runs (cell with vacuum): from 18 s (24 atoms, 10 k-points, 6 steps) to 42 s (72 atoms, 6 k-points, 7 steps) on 16 vCPUs, summing to 2.9 min.", "r²SCAN single point, 5 runs (cell with vacuum): from 12 s (36 atoms, 12 k-points) to 72 s (72 atoms, 9 k-points) on 16 vCPUs, summing to 2.5 min.", "r²SCAN single point, 7 runs: from 8 s (12 atoms, 48 k-points) to 21 s (24 atoms, 12 k-points, cell with vacuum) on 4 vCPUs (AMD EPYC), summing to 1.8 min.", "r²SCAN single point with band energies, 3 runs (cell with vacuum): from 26 s (36 atoms, 12 k-points, bands at 21 k-points) to 1.9 min (72 atoms, 9 k-points, bands at 17 k-points) on 16 vCPUs, summing to 3.2 min.", "r²SCAN single point with band energies, 2 runs (12 atoms, bands at 1 k-point): 6 s (30 k-points) and 7 s (50 k-points) on 4 vCPUs (AMD EPYC).", "HSE06 single point with band energies (12 atoms, 50 k-points, bands at 4 k-points): 14 s on 16 vCPUs (AMD EPYC).", "HSE06 single point, 3 runs (cell with vacuum): from 50 s (48 atoms, 4 k-points) to 85 s (24 atoms, 8 k-points) on 16 vCPUs, summing to 3.7 min.", "Together these used 5.2 vCPU-hours.", "These runs were for 3 cuts of its faces together."]}}